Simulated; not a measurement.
{"formula": "Cs2Hg3I8", "space_group": "Cm", "property": "relaxed structure and ground state", "method": {"name": "r²SCAN", "program": "VASP 6.6.1", "in_general": "The crystal is relaxed with density functional theory in VASP, a plane-wave PAW code, using r²SCAN, a meta-GGA functional, with spin. DFT starts from a learned potential's guess (PET-MAD or PET-OMat) where that lies near the starting structure, and from the starting structure too where the guess goes far. A few collinear magnetic orders are tried wherever a moment survives, and the relaxation keeps the starting symmetry unless such an order lowers it. All this is at 0 K, for perfectly ordered crystals, without zero-point energy, spin–orbit coupling, a Hubbard U or long-range dispersion forces. VASP gives the energies, forces and stresses, and our own optimiser moves the atoms and the cell, with the stress corrected for the finite cutoff.", "caveats": ["Spin–orbit coupling, which is left out, may narrow this gap. In our tests on 207 iodides, pooled over methods from PBE and r²SCAN to hybrids and G₀W₀, it took 0.2 eV off the gap in the median, and up to 0.5."]}, "structure": {"cell": {"a": 7.513, "b": 22.354, "c": 7.915, "beta": 109.3}, "sites": [["Cs", "4b", 0, 0.1338, 0], ["Hg", "2a", 0.194, 0, 0.5258], ["Hg", "4b", 0.3537, 0.1917, 0.6257], ["I", "2a", 0.2844, 0, 0.8874], ["I", "2a", 0.8618, 0, 0.2513], ["I", "4b", -0.0001, 0.3087, 0.9923], ["I", "4b", 0.4443, 0.3053, 0.4921], ["I", "4b", 0.4406, 0.0951, 0.4416]], "relaxed_in": "r²SCAN", "starting_structure": "a calculated one from the Materials Project", "before_relaxation": {"space_group": "Cm", "cell": {"a": 7.494, "b": 22.362, "c": 7.89, "beta": 109.2}, "sites": [["Cs", "4b", 0, 0.1328, 0], ["Hg", "2a", 0.2146, 0, 0.5385], ["Hg", "4b", 0.3611, 0.1924, 0.6295], ["I", "2a", 0.3013, 0, 0.9017], ["I", "2a", 0.8767, 0, 0.2675], ["I", "4b", 0.0023, 0.3075, 0.9974], ["I", "4b", 0.451, 0.306, 0.4931], ["I", "4b", 0.4538, 0.0957, 0.4472]]}}, "values": {"volume_Å3_per_atom": 48.26, "density_g_per_cm3": 4.98, "formation_energy_eV_per_atom": -0.829, "cohesive_energy_eV_per_atom": 1.81, "band_gap_eV": 2.12, "least_direct_gap_eV": 2.12, "magnetic_order": "none"}, "notes_on_the_results": {"notes": ["Relaxed Cs₂Hg₃I₈: space group Cm, 13 atoms in the primitive cell, 48.26 Å³ per atom, 4.98 g/cm³", "Neighbours: Cs has 8 I at 3.91 to 4.28 Å [1 more I at 5.07 Å]. Hg1 has 4 I (1 at 2.71, 1 at 2.72 and 2 at 3.03 Å) [HgI₄, with angles of 89, 106, 107 and 133°]. Hg2 has 4 I at 2.74 to 2.92 Å [HgI₄ tetrahedron, angles 101 to 118°]. I1 and I2 have 1 Hg at 2.71 to 2.72 Å and 2 Cs at 3.92 to 3.95 Å. I3 has 1 Hg at 2.74 Å and 3 Cs (1 at 3.91, 1 at 3.95 and 1 at 3.99 Å). I4 has 2 Hg at 2.90 and 2.92 Å (104° apart) and 2 Cs at 4.13 and 4.28 Å. I5 has 2 Hg at 2.80 and 3.03 Å (99° apart) and 1 Cs at 4.03 Å.", "Formation energy: −0.829 eV per atom, from bcc Cs (space group Im-3m), solid Hg (space group R-3m) and solid I₂ (space group Cmce).", "Magnetism: no moments survive from a start with parallel spins.", "Band gap (r²SCAN): 2.12 eV, direct, at Γ. Spin–orbit coupling, which is left out, may narrow this gap. In our tests on 207 iodides, pooled over methods from PBE and r²SCAN to hybrids and G₀W₀, it took 0.2 eV off the gap in the median, and up to 0.5."]}, "run_times": {"this_calculation": ["VASP, r²SCAN single point (13 atoms, 12 k-points, spin-polarised, light settings): 6.3 min on 4 vCPUs (AMD EPYC).", "The learned potential PET-OMat, finite-difference Hessian to precondition DFT's relaxation, 2 runs (13 atoms): 9 to 10 s each on 4 vCPUs.", "VASP, r²SCAN relaxation, 2 runs (13 atoms): 6.5 min (12 k-points, 4 steps) and 8.2 min (40 k-points, 3 steps) on 16 vCPUs (AMD EPYC).", "VASP, r²SCAN single point with band energies (13 atoms, 15 k-points, bands at 69 k-points): 7.7 min on 16 vCPUs (AMD EPYC).", "Together these used 6.4 vCPU-hours."]}}